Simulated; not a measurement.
{"formula": "Au6Al2Sn", "space_group": "C2/m", "property": "relaxed structure and formation energy", "method": {"name": "r²SCAN", "program": "dft", "known_error": "On alloys and other crystals with few anions or none in our tests, it missed measured formation enthalpies by 0.05 eV per atom and volumes by 1.5% on average. Its competing phases and elements may have used any of our builds. Put on one zero, their energies agreed within 0.13 meV per atom in nine of ten, but about one magnetic run in fifty ended in another state."}, "notes": ["The values with spin–orbit coupling rest on a further run, with no atom moved. All the others leave it out.", "The hull is built from a list of measured and predicted phases of these elements, in the same method. Most of those were relaxed by a learned potential and then loosely by DFT, which in a few left the potential's cell as it was.", "In our tests the cohesive energies of 22 transition metals missed by 0.4 eV per atom on average, and a compound carries its elements' errors in proportion.", "The states at the Fermi level are averaged over about 0.1 eV.", "A label such as Au1 counts that element's sites, in the structure's order.", "The formation energy is relative to fcc Au, fcc Al and grey Sn.", "Our list of phases has no other structure of this formula, so none was compared.", "r²SCAN puts grey tin, the reference for Sn, about 0.1 eV per atom too far below white tin, the metal (against the real difference in Mehl et al., arXiv:2010.07168). So a metal's formation energy can be about 0.1 eV too high for each Sn atom, as our fit to measured intermetallics also finds, with a wide scatter. That changes its energy above the hull only where elemental Sn is a competing phase."], "structure": {"cell": {"a": 8.234, "b": 4.578, "c": 9.155, "beta": 98.8}, "sites": [["Au", "4i", 0.0958, 0, 0.7066], ["Au", "4i", 0.3427, 0, 0.0935], ["Au", "4i", 0.4094, 0, 0.6255], ["Al", "4i", 0.2434, 0, 0.361], ["Sn", "2a", 0, 0, 0]], "relaxed_in": "r²SCAN", "before_relaxation": {"source": "a calculated one from the Alexandria database", "space_group": "C2/m", "cell": {"a": 8.817, "b": 4.599, "c": 8.497, "beta": 97.6}, "sites": [["Au", "4i", 0.1028, 0, 0.6733], ["Au", "4i", 0.3312, 0, 0.0912], ["Au", "4i", 0.4151, 0, 0.6446], ["Al", "4i", 0.2289, 0, 0.3709], ["Sn", "2a", 0, 0, 0]]}}, "values": {"formation_energy_eV_per_atom": -0.197, "energy_above_hull_meV_per_atom": 53, "cohesive_energy_eV_per_atom": 3.64, "band_gap_eV": 0.0, "states_at_fermi_level_per_eV_per_atom": 0.3, "unenhanced_sommerfeld_coefficient_mJ_per_K2_per_mol_of_atoms": 0.7, "density_g_per_cm3": 13.19, "volume_Å3_per_atom": 18.95, "magnetic_order": "none", "formation_energy_with_spin_orbit_eV_per_atom": -0.206, "band_gap_with_spin_orbit_eV": 0.0, "states_at_fermi_level_with_spin_orbit_per_eV_per_atom": 0.3, "dimensions_of_bonding": 3, "is_polar": false, "nearest_neighbours_Å": {"Au–Al": 2.59, "Au–Sn": 2.82}, "neighbours": {"Au1": "3 Al (2 at 2.76 and 1 at 2.77 Å), 5 Au (3 at 2.79 and 2 at 2.93 Å) and 1 Sn at 2.91 Å", "Au2": "1 Al at 2.70 Å, 3 Sn (1 at 2.82 and 2 at 2.83 Å) and 6 Au at 2.93 to 3.32 Å", "Au3": "4 Al (1 at 2.59, 2 at 2.62 and 1 at 2.84 Å) and 5 Au (3 at 2.79, 1 at 2.92 and 1 at 3.03 Å)", "Al": "8 Au at 2.59 to 2.84 Å", "Sn": "8 Au (2 at 2.82, 4 at 2.83 and 2 at 2.91 Å)"}, "shortest_distances_of_other_pairs_Å": {"Al–Al": 3.41, "Al–Sn": 3.59}, "lowest_mixture_of_other_formulas": [{"formula": "Au8Al3", "space_group": "R-3c", "share_of_atoms": 0.667, "formation_energy_eV_per_atom": -0.274, "structure_is_from": "the Materials Project"}, {"formula": "AuSn", "space_group": "P6_3/mmc", "share_of_atoms": 0.222, "formation_energy_eV_per_atom": -0.13, "structure_is_from": "the Materials Project"}, {"formula": "Au7Al4", "space_group": "P2_1/m", "share_of_atoms": 0.111, "formation_energy_eV_per_atom": -0.349, "structure_is_from": "our own calculations"}], "energy_above_that_mixture_meV_per_atom": 53}, "notes_on_the_results": {"notes": ["DFT reaches this structure both by itself and after a learned potential has taken the relaxation's first steps. No distortion of lower symmetry was looked for, except any that an order of spins or orbitals brings, so the crystal may be unstable against one.", "No lower state came from starting with parallel spins."]}, "run_times": {"relaxation_and_ground_state": ["The learned potential PET-MAD, first guess at the structure, which DFT may not use (9 atoms): 12 s on 4 vCPUs (AMD EPYC).", "r²SCAN single point, 3 runs (9 atoms): from 10 s (64 k-points, spin-polarised) to 13 s (200 k-points, light settings) on 4 vCPUs (AMD EPYC), summing to 34 s.", "r²SCAN single point, 3 runs (9 atoms): from 8 s (200 k-points, spin-polarised, light settings) to 14 s (576 k-points) on 16 vCPUs (AMD EPYC), summing to 30 s.", "r²SCAN relaxation, 4 runs (9 atoms): from 7 s (100 k-points, 4 steps) to 27 s (576 k-points, 7 steps) on 16 vCPUs (AMD EPYC), summing to 68 s.", "r²SCAN single point with band energies (9 atoms, 288 k-points, bands at 324 k-points): 13 s on 16 vCPUs (AMD EPYC).", "r²SCAN single point with density of states (9 atoms, 144 k-points, 1,152-point k-mesh for the density of states): 16 s on 16 vCPUs (AMD EPYC).", "r²SCAN+SOC single point with density of states (9 atoms, 144 k-points, 1,152-point k-mesh for the density of states): 46 s on 16 vCPUs (AMD EPYC).", "Together these used 49 vCPU-minutes."]}}